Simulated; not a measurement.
{"formula": "ZrNbMo", "space_group": "I4mm", "property": "orbital make-up of the electronic states", "method": {"name": "r²SCAN, with Löwdin's projections of the states", "program": "our DFT code", "known_error": "In our tests on 61 crystals, our DFT code and VASP agreed within 0.05 eV on a centre and 1 point on a share nine times in ten, but another choice of orbitals often changes a share by 10 to 60% of itself, and typically moves a centre by 0.1 eV, or by 0.3 for an early metal's d and 0.7 for a metal's p."}, "notes": ["Our DFT code projects the states on free atoms' orbitals, made orthogonal by Löwdin's method, and our own script averages over energy, so counts and shares are approximate.", "A shell's centre is the mean energy of the middle 80% of its filled states, over all its element's atoms, and its marks are the means around their 10% and 90% points. Its count includes its share of the bonds, so a formally empty shell has one too.", "Energies are from the Fermi level, and states are counted down to −17 eV. A shell may have gaps between its marks, so its centre is a mean and needn't be a level. Weight in a distant band can pull a mark far out, and the centre too.", "Densities of states are of both spins, and are converged to about 5%, except beside narrow peaks and in dips. Those at the Fermi level are averaged over about 0.1 eV, so beside a steep edge they take in its tail.", "The rest of the states lies in shells that aren't named, such as most elements' outer s, or in no orbital, as between the atoms. Most metals' empty p shells aren't projected on, so their neighbours' counts and shares take in part of that weight."], "caution": "The crystal's structure or ground state is in some doubt; see the notes after the results.", "values": {"filled_shells": {"Zr 4d": {"electrons_per_atom": 3.0, "centre_eV": -1.64, "lower_mark_eV": -3.3, "upper_mark_eV": -0.3}, "Nb 4d": {"electrons_per_atom": 4.2, "centre_eV": -1.77, "lower_mark_eV": -3.4, "upper_mark_eV": -0.4}, "Mo 4d": {"electrons_per_atom": 5.3, "centre_eV": -1.81, "lower_mark_eV": -3.3, "upper_mark_eV": -0.4}}, "states_at_the_fermi_level_per_eV_per_atom": 1.18, "mean_states_per_eV_per_atom_in_ranges_from_the_fermi_level": {"−1.5 to 0 eV": 1.32, "−0.3 to 0 eV": 1.27, "0 to 0.3 eV": 1.0, "0 to 1.5 eV": 0.64}, "shares_at_the_fermi_level_percent": {"Mo 4d": 35, "Nb 4d": 27, "Zr 4d": 27, "the rest": 11}, "states_at_the_fermi_level_per_eV_per_atom_of_its_element": {"Zr 4d": 0.94, "Nb 4d": 0.95, "Mo 4d": 1.24}}, "structure": {"cell": {"a": 3.297, "c": 10.287}, "sites": [["Zr", "2a", 0, 0, 0], ["Nb", "2a", 0, 0, 0.3081], ["Mo", "2a", 0, 0, 0.6717]], "relaxed_in": "r²SCAN", "starting_structure": "a calculated one from the Alexandria database"}, "ground_state": {"method": "r²SCAN", "program": "our DFT code", "energy_above_hull_meV_per_atom": 67, "magnetic_order": "none"}, "notes_on_the_results": {"notes": ["Within 1.5 eV of the Fermi level the density of states, per eV and atom and averaged over about 0.1 eV, is highest (1.54) at −0.35 eV. It stays above half of that from −2.08 to +0.33 eV, which reaches beyond those 1.5 eV. Within 1.5 eV of the Fermi level it is lowest (0.46) at +0.95 eV.", "The remaining notes are on the crystal's structure and ground state.", "Another structure of this formula, one built by analogy with a form of ZrVMo, in space group Imma, lies 51 meV per atom below the crystal."]}, "run_times": {"this_property": ["Our DFT code, r²SCAN single point with density of states (3 atoms, 11×11×11 k-mesh, 21×21×21 k-mesh for the density of states): 36 s on 4 vCPUs (AMD EPYC)."]}}